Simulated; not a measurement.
{"formula": "Ag2CdZn3Ga2S8", "space_group": "P1", "property": "surface energy and band edges", "of": {"face": "(0 1 0)", "terminations": ["AgS, with GaS at 0.21 Å beneath it as cut", "S, with Ag at 0.09 Å beneath it as cut"]}, "method": {"name": "r²SCAN on a slab, with HSE06 for the band edges that are marked so", "program": "dft", "known_error": "In our tests on ten faces, ionisation energies were on average 0.4 eV off in HSE06 and 0.8 in r²SCAN, and up to 1.1 and 1.7 too low (MgO), and seven faces' affinities 0.3 and 0.4 eV off on average, and up to 0.9 and 1.2; the surface energy is untested."}, "notes": ["The slab's two sides differ, so its energy and stress are their means, and any pair of numbers is in the order of the terminations.", "The slab is bare and stoichiometric. A learned potential (PET-OMat) chose its cut and starting positions, from which r²SCAN relaxed it, with its middle held. A reconstruction may have been missed.", "The remaining notes are on the crystal's structure and ground state.", "r²SCAN puts Cu's and Ag's filled d levels too high, so such a compound's gap is typically 0.6 to 1.1 eV too narrow, and can close."], "structure": {"cell": {"a": 6.421, "b": 6.683, "c": 7.917, "alpha": 90.15, "beta": 90.03, "gamma": 89.86}, "sites": [["Ag", "1a", 0, 0, 0], ["Ag", "1a", 0.4882, 0.3203, 0.515], ["Cd", "1a", 0.9903, 0.4999, 0.2605], ["Zn", "1a", 0.4889, 0.8412, 0.2557], ["Zn", "1a", 0.4868, 0.833, 0.7584], ["Zn", "1a", 0.9888, 0.4995, 0.7581], ["Ga", "1a", 0.4896, 0.3445, 1.0032], ["Ga", "1a", 0.985, 0.9879, 0.5137], ["S", "1a", 0.3424, 0.9647, 0.5087], ["S", "1a", 0.3532, 0.5067, 0.775], ["S", "1a", 0.3851, 0.5047, 0.2431], ["S", "1a", 0.3915, 0.0129, 0.0058], ["S", "1a", 0.8438, 0.3524, 0.9934], ["S", "1a", 0.8523, 0.8547, 0.2726], ["S", "1a", 0.8528, 0.823, 0.7412], ["S", "1a", 0.8839, 0.3138, 0.5241]], "relaxed_in": "r²SCAN", "starting_structure": "a calculated one from the Materials Project", "slab": {"atoms": 48, "thickness_A": 20.0, "surface_cell": {"a": 6.42, "b": 7.92, "gamma": 90.0}}}, "values": {"mean_surface_energy_J_per_m2": 0.5, "ionisation_energy_eV": [6.3, 6.26], "electron_affinity_eV": [4.3, 4.26], "ionisation_energy_hse06_eV": [6.75, 6.71], "electron_affinity_hse06_eV": [4.09, 4.05], "mean_tensile_surface_stress_averaged_over_directions_N_per_m": 0.2, "outer_atoms_move_out_from_slab_middle_A": [{"S": 0.31, "Ag": -0.48}, {"S": 0.14}]}, "ground_state": {"method": "r²SCAN", "program": "dft", "energy_above_hull_meV_per_atom": 8, "magnetic_order": "none"}, "notes_on_the_results": {"notes": ["The cut breaks 3.9 Ag–S (2.56 Å) and 3.9 Ga–S (2.27 to 2.30 Å) bonds per nm², for the two new faces together.", "Another cut of this face gives 0.42 J/m², as the mean of its two sides."]}, "run_times": {"this_property": ["The learned potential PET-OMat, first guess at the structure, which DFT may not use (16 atoms): 11 s on 4 vCPUs (AMD EPYC).", "The learned potential PET-OMat, screening and relaxations of candidate slabs, 3 runs (at most 128 atoms): from 60 s (1 face) to 6.3 min (18 faces) on 16 vCPUs, summing to 8.5 min.", "r²SCAN single point, 15 runs (cell with vacuum): from 21 s (32 atoms, 12 k-points) to 44 s (48 atoms, 12 k-points) on 16 vCPUs (AMD EPYC), summing to 7.9 min.", "r²SCAN single point, 8 runs: from 21 s (16 atoms, 40 k-points) to 38 s (32 atoms, 4 k-points, cell with vacuum) on 4 vCPUs (AMD EPYC), summing to 3.9 min.", "r²SCAN relaxation in a fixed cell, 10 runs (cell with vacuum): from 28 s (32 atoms, 9 k-points, 5 steps) to 55 s (48 atoms, 9 k-points, 5 steps) on 16 vCPUs (AMD EPYC), summing to 6.3 min.", "r²SCAN single point with band energies, 5 runs (48 atoms, cell with vacuum): from 68 s to 87 s (both of those: 12 k-points, bands at 20 k-points) on 16 vCPUs (AMD EPYC), summing to 6.4 min.", "r²SCAN single point with band energies, 2 runs (16 atoms, bands at 1 k-point): 16 s (24 k-points) and 21 s (36 k-points) on 4 vCPUs (AMD EPYC).", "HSE06 single point with band energies (16 atoms, 36 k-points, bands at 1 k-point): 66 s on 16 vCPUs (AMD EPYC).", "HSE06 single point, 5 runs (32 atoms, 4 k-points, cell with vacuum): 5.3 to 7.4 min each on 16 vCPUs (AMD EPYC), summing to 32 min.", "Together these used 17 vCPU-hours.", "These runs were for 5 cuts of its faces together."]}}